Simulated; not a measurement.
{"formula": "CaNi4Zn8", "space_group": "I4/mmm", "property": "plasma frequency and Fermi velocity", "method": {"name": "r²SCAN", "program": "The DFT code and BoltzTraP2 26.3.1", "known_error": "In our tests on 28 metals, its plasma frequencies missed the measured ones by 13% in the median and were mostly too high, most of all in the magnets Fe and FeSn, at 1.7 and 2.6 times the measured."}, "notes": ["BoltzTraP2 interpolated the bands from 780 irreducible k-points. The sums over the Fermi surface are at 300 K, without spin–orbit coupling. The plasma frequency is Drude's, unscreened. All electrons are taken to have one mean free path λ, which isn't calculated. Correlations that make electrons heavier are left out."], "values": {"plasma_frequency_eV": 5.5, "rms_fermi_velocity_1e5_m_per_s": 6.26, "resistivity_times_mean_free_path_1e-16_ohm_m2": 10.6, "lowest_plasma_frequency_eV": 4.18, "highest_plasma_frequency_eV": 6.06, "resistivity_times_mean_free_path_along_best_axis_1e-16_ohm_m2": 8.88, "resistivity_times_mean_free_path_along_worst_axis_1e-16_ohm_m2": 17.6}, "structure": {"cell": {"a": 8.47, "c": 5.009}, "sites": [["Ca", "2a", 0, 0, 0], ["Ni", "8f", 0.25, 0.25, 0.25], ["Zn", "8i", 0.3398, 0, 0], ["Zn", "8j", 0.2729, 0.5, 0]], "relaxed_in": "r²SCAN", "starting_structure": "a calculated one from the Open Quantum Materials Database"}, "ground_state": {"method": "r²SCAN", "program": "dft", "energy_above_hull_meV_per_atom": 9, "magnetic_order": "none"}, "notes_on_the_results": {"notes": ["The plasma frequency is 6.06 eV in the ab plane and 4.18 along c, with a root mean square of 5.50. On their own k-mesh, these sums have 0.41 states per eV and atom at the Fermi level.", "The resistivity times λ is 8.88 × 10⁻¹⁶ Ω m² in the ab plane and 17.6 along c, with a harmonic mean of 10.6."]}, "run_times": {"this_property": ["r²SCAN single point with band energies (13 atoms, 256 k-points, bands at 51 k-points): 23 s on 4 vCPUs (AMD EPYC).", "r²SCAN single point with band energies, 6 runs (13 atoms, 256 k-points): from 10 s (bands at 120 k-points) to 34 s (bands at 780 k-points) on 16 vCPUs (AMD EPYC), summing to 2.1 min.", "BoltzTraP2, band interpolation and Boltzmann transport, 4 runs (13 atoms, 6 bands): from 5 s (51 irreducible k-points) to 9 s (780 irreducible k-points) on 4 vCPUs (AMD EPYC), summing to 26 s.", "Together these used 37 vCPU-minutes."]}}